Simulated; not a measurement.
{"formula": "HfTi2Ge", "space_group": "Cmcm", "property": "Bader charges", "method": {"name": "r²SCAN, with Bader's analysis of the density", "program": "our DFT code", "known_error": "In our tests on over 100 crystals, our DFT code's and VASP's mean charges of an element differed by 0.01 e in the median, and by about 0.3 e at most, in perchlorates, where our DFT code's match a calculation with all the electrons."}, "notes": ["A Bader charge is not an oxidation state: in a salt it's usually smaller, and in an alloy it also counts how the atoms share the space.", "Our own script averages the atoms' charges, and gives any maximum of the density on a bond between two like atoms of a non-metal or metalloid to those atoms.", "Electrons between the atoms, as in an electride, count as an atom's unless the density has a maximum there.", "The values leave out spin–orbit coupling."], "caution": "The crystal's structure or ground state is in some doubt; see the notes after the results.", "structure": {"cell": {"a": 3.831, "b": 19.346, "c": 3.819}, "sites": [["Hf", "4c", 0, 0.1966, 0.25], ["Ti", "4c", 0, 0.5574, 0.25], ["Ti", "4c", 0, 0.941, 0.25], ["Ge", "4c", 0, 0.3397, 0.25]], "relaxed_in": "r²SCAN", "starting_structure": "a calculated one from the Alexandria database"}, "values": {"mean_charges_e": {"Hf": 1.29, "Ti": 0.38, "Ge": -2.06}, "mean_basin_volumes_Å3": {"Hf": 16.5, "Ti": 14.8, "Ge": 24.7}}, "ground_state": {"method": "r²SCAN", "program": "our DFT code", "energy_above_hull_meV_per_atom": 4, "magnetic_order": "antiferromagnetic"}, "notes_on_the_results": {"notes": ["The remaining notes are on the crystal's structure and ground state.", "Only some starts reach its moments, and DFT often gives such a metal moments that the real one lacks, so this one's may not be real."]}, "run_times": {"this_property": ["Our DFT code, r²SCAN single point with Bader charges (16 atoms, 320 k-points, spin-polarised): 2.0 min on 16 vCPUs (AMD EPYC)."]}}